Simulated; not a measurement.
{"step": "MoO2Br2* → MoOBr2* + O*", "covered_by": "Mo*, 24 in the cell, or 17.7 a nm²", "face": "Mo₃Si(110)", "about": "Part of a network of reactions for the thermal atomic layer deposition of Mo3Si on itself. The slab was cut from the crystal at rev-vdW-DF2's lattice (a = 4.891 Å), and is 6.7 Å thick, with its lowest 44% of atoms held and Si outermost. In rev-vdW-DF2 it had the lowest surface energy of 15 endings of 5 low-index faces that aren't polar, each in its smallest cell, at chemical potentials midway between those of the film's equilibria with its two neighbouring solids. In rev-vdW-DF2's tests of this slab with Cl, CO and an adatom, a finer k-mesh than the energies' moved an energy of adsorption by up to 0.008 eV (0.5%), a wider cell (where the site was the same) by 0.005 eV (0.3%), and more held layers by 0.05 eV (3.1%), where the percentages are of those energies' mean size.", "method": "Plane-wave PAW DFT in our DFT code. rev-vdW-DF2 made the structures and vibrations, from starts that learned potentials proposed, and r²SCAN+rVV10, optB88-vdW and RPBE are single points on those structures. optB88-vdW is close kin to rev-vdW-DF2, so their agreement shows little. RPBE has no dispersion, so it binds large fragments too weakly, to the slab and to each other. A star marks what is adsorbed. Energies are electronic, with no zero-point energy unless they say so. PET-MAD ran with D3 dispersion. The slab is Mo48Si24, with its lowest 32 atoms held, in a cell of 1.35 nm² by 25 Å, with a dipole correction. Its k-mesh is 2×2 shifted for structures and 3×3 shifted for energies, which are extrapolated from a Gaussian smearing of 0.2 eV. Each energy had a search for lower electronic states. rev-vdW-DF2's also tested for a magnet, and the other methods have spin only where it found one. In a bond or a structure the slab's atoms are marked (s) and the layer's (l), and z is from the slab's highest atom under the layer alone. Atoms count as bonded within 1.22 times the sum of their covalent radii plus 0.1 Å, and hollows of different stacking aren't told apart. Wavenumbers are with the slab held still, so by the reduced mass the stretch of a bond to one of its atoms is too low, by up to about half where that atom is much the lighter. The layer is held still too, so the stretch of a heavy atom's bond to one of its light atoms can be several times too low. The layer serves as the surface. Its atoms stay near their places in the lowest arrangement found in which all touch the slab, and none of the slab's moves by over about 1.8 Å. Each energy is taken against that layer alone. Whatever the equation names is added to the whole layer. Whether such a layer would form, or last at a process's temperature, isn't tested here. Each reactant and product is at its lowest found, in a cell of its own with the whole layer.", "the_layer_alone_in_rev-vdW-DF2": {"copies_by_their_bonds": {"Mo to 3 Mo and 3 Si": 8, "Mo to 2 Mo and 2 Si": 8, "Mo to 1 Si": 8}, "contacts_of_bonding_length_between_copies": {"Mo–Mo": 80}}, "search": "The learned potential PET-MAD began 18 scans and 40 guesses with the bonds half made, and refined the lowest. DFT tried 2 of its lowest paths, and a lower one may exist. Moves between sites are taken to be faster than the step.", "known_errors": ["Against 15 barriers of small molecules on Ru, Rh, Ir and NiAl, derived from measurements (three are those of functionals that match molecular beams, one of them RPBE), the mean absolute error was 0.41 eV (46% of the mean size) in rev-vdW-DF2, 0.50 (55%) in r²SCAN+rVV10, 0.35 (39%) in optB88-vdW and 0.16 (18%) in RPBE. On average rev-vdW-DF2 put the 7 from the gas 0.56 eV (77%) too low, the 5 splittings on the surface 0.29 eV (31%) too low and the 3 recombinations 0.28 eV (22%) too high. In rev-vdW-DF2, 29 differences between them of over 0.2 eV (0.87 on average) were 58% off, and 86% had the right sign. So rev-vdW-DF2 missed our pass mark (0.2 eV and 25%, with differences under 50% off and 85% right in sign). RPBE met it. Trends between faces are barely tested. No measured case had a halogen, a precursor or a large ligand, or was on Mo or a silicide.", "In all 26 whole reactions that were checked against tabulated enthalpies (of metal halides, carbonyls and RuO₄), all four methods put the way from the gaseous precursor to the film too far uphill, by a mean 1.6 to 1.9 eV a molecule (47% to 57% of the mean size). Their spread doesn't show this error, and how it's shared among the steps is unknown.", "That check is of clean faces. Among spectators only two values were checked, water's binding among O on Ru and CO's barrier to burning among O on Rh (with 0.44 of a layer, against the measured 0.5), and the mean absolute error was 0.18 eV (20% of the mean size) in rev-vdW-DF2, 0.33 (37%) in r²SCAN+rVV10, 0.18 (21%) in optB88-vdW and 0.27 (30%) in RPBE. These are too few for a pass.", "A lower arrangement may exist. A fragment that is no step's reactant has seldom had such a start.", "Of 161 random states and tops on covered faces, a search twice as long from another seed found one lower by over 0.1 eV for 29 (18%), by 1.12 eV at most, and only a higher one for 25. It found one for 1 of the 2 that had none.", "In 14 random cases with no spin in the narrower cells, VASP's r²SCAN+rVV10 gave the saddles' heights over their two ends within 0.008 eV of this program's on average (1.0% of their mean size), and 0.04 eV at worst."], "outcome": "The top is a saddle that was converged on DFT's forces, with a negative curvature along its mode. DFT relaxations from its two sides gave the structures before and after it. Those could stop at 0.05 eV/Å, so either may be a shelf and no true minimum.", "top_above_the_reactants_eV": {"covered": {"rev-vdW-DF2": 0.43, "r²SCAN+rVV10": 0.47, "optB88-vdW": 0.46, "RPBE": 0.6, "range": "0.17 eV, 35% of their mean size (0.04 eV without RPBE)"}}, "top_above_the_free_molecule_eV": {"covered": {"rev-vdW-DF2": -7.11, "r²SCAN+rVV10": -7.82, "optB88-vdW": -7.02, "RPBE": -5.12, "range": "2.70 eV, 40% of their mean size (0.80 eV without RPBE)", "signs": "agree"}, "clean": {"rev-vdW-DF2": -2.61, "r²SCAN+rVV10": -2.8, "optB88-vdW": -2.59, "RPBE": -0.62}}, "rise_of_the_top_from_the_clean_face_eV": {"rev-vdW-DF2": -4.5, "r²SCAN+rVV10": -5.02, "optB88-vdW": -4.43, "RPBE": -4.5, "range": "0.59 eV, 13% of their mean size (0.59 eV without RPBE)", "signs": "agree"}, "rates": {"about": "By transition-state theory, at kT/h over the highest in free energy of the top and the two sides, with no tunnelling, diffusion or count of equivalent paths. Where two fragments meet, a constant is per site, and is to be multiplied by both coverages. The adsorbate's atoms vibrate harmonically on a rigid slab, with imaginary modes and those under 50 cm⁻¹ raised to that, which understates the entropy of what is loosely bound. They leave out the layer's own vibrations and the entropy of its arrangements. The products apart have no energy here, so no rise to them is counted.", "°C": [200, 300, 400], "forward": {"rev-vdW-DF2_zero_point_change_to_the_top_eV": -0.01, "rev-vdW-DF2_prefactor_over_the_top_at_300_°C_per_s": "2.5e+12", "log10_rate_constant_per_s": {"rev-vdW-DF2": [8.0, 8.7, 9.3], "r²SCAN+rVV10": [7.5, 8.3, 9.0], "optB88-vdW": [7.6, 8.4, 9.0], "RPBE": [6.1, 7.2, 8.0], "range": [1.9, 1.5, 1.3], "range_without_RPBE": [0.5, 0.4, 0.3]}}, "from_the_gas": {"about": "Of an ideal gas that is trapped at every collision, and then either leaves or takes this step, on 15 sites a nm².", "collisions_per_site_and_s_at_10_Pa": [4800.0, 4300.0, 4000.0], "log10_chance_per_collision": {"rev-vdW-DF2": [0.0, 0.0, 0.0], "r²SCAN+rVV10": [0.0, 0.0, 0.0], "optB88-vdW": [0.0, 0.0, 0.0], "RPBE": [0.0, 0.0, 0.0], "range": [0.0, 0.0, 0.0], "range_without_RPBE": [0.0, 0.0, 0.0]}}}, "in_rev-vdW-DF2": {"apart": {"MoO2Br2*": "Mo to 6 Mo; Br to 1 Mo (×2); O to 3 Mo; O to 1 Mo"}, "along_the_path": {"before": {"eV_against_the_top_on_the_structures_mesh": -0.11, "parting_Mo1–O5_Å": 2.01, "bonded": "Mo to 6 Mo; Br to 2 Mo; Br to 1 Mo; O to 2 Mo (×2)"}, "top": {"eV_against_the_top_on_the_structures_mesh": 0.0, "parting_Mo1–O5_Å": 2.48, "bonded": "Mo to 6 Mo; Br to 2 Mo; Br to 1 Mo; O to 2 Mo; O to 3 Mo"}, "after": {"eV_against_the_top_on_the_structures_mesh": -0.23, "parting_Mo1–O5_Å": 3.21, "bonded": "Mo to 6 Mo; Br to 2 Mo; Br to 1 Mo; O to 2 Mo; O to 3 Mo"}}, "at_the_top": {"bonds_to_the_slab_Å": {"Mo1–Mo(l)": [2.72, 2.72, 2.72, 2.88, 2.92, 2.98], "Br2–Mo(l)": [2.67, 2.72], "Br3–Mo(l)": [2.56], "O4–Mo(l)": [2.04, 2.12], "O5–Mo(l)": [2.03, 2.04, 2.24]}, "own_bonds_Å": {"Mo1–Br2": 2.73, "Mo1–Br3": 2.65, "Mo1–O4": 1.99, "Mo1–O5": 2.48}, "bader_charge_e": -2.33, "bader_charges_e": {"Mo1": 0.82, "Br2": -0.52, "Br3": -0.49, "O4": -1.06, "O5": -1.08}, "work_function_eV": {"the_layer_alone": 4.19, "with_it": 4.47}, "wavenumbers_cm-1": "132i 52 71 90 106 140 147 166 184 203 320 411 413 484 531", "structure_Å": "Mo1 0.00 0.00 3.59; Br2 2.23 1.39 4.31; Br3 1.04 -1.91 5.11; O4 -1.82 -0.69 4.03; O5 -1.13 2.19 3.28; Mo(l) 2.07 0.67 1.69; Mo(l) 0.05 2.17 1.63; Mo(l) 1.63 -1.95 2.62; Mo(l) -0.50 -0.77 1.03; Mo(l) -2.42 0.76 2.59; Mo(l) -1.81 -2.14 2.60; Mo(l) 2.22 3.39 2.54; Mo(l) -2.07 3.48 1.71"}}, "doubts": ["Some of these results are doubtful; see the notes after them."], "notes_on_the_results": {"doubts": ["On PET-MAD 95 of 112 starts of MoO2Br2* broke up, so it may split as it lands. Its state is only the lowest that stayed whole."]}, "run_times": ["a search for a fragment's layers with the learned potential PET-MAD (100 atoms): 3,486 s on 16 vCPUs (AMD EPYC).", "anneals by molecular dynamics, and relaxations with a learned potential, and not DFT (96 atoms): 92 s on one shared H100.", "relaxations with a learned potential, and not DFT (96 atoms): 1 s on one shared H100.", "rev-vdW-DF2 relaxation of a slab in our DFT code, 5 runs (96 atoms): 106 to 279 s each on 16 vCPUs (AMD EPYC, Intel Xeon).", "rev-vdW-DF2 single point on a slab in our DFT code, with a search for lower electronic states, 4 runs (96 to 101 atoms): 31 to 724 s each on 16 vCPUs (AMD EPYC, Intel Xeon).", "a search for a fragment's poses with the learned potential PET-MAD (101 atoms): 1,632 s on 16 vCPUs (Intel Xeon).", "a search for a step's saddles with the learned potential PET-MAD (101 atoms): 2,247 s on 16 vCPUs (Intel Xeon).", "rev-vdW-DF2 search for a saddle and its ends in our DFT code, with the learned potential PET-MAD choosing the steps (101 atoms): 2,590 s on 16 vCPUs (Intel Xeon).", "r²SCAN+rVV10 single point on a slab in our DFT code, with a search for lower electronic states, 2 runs (96 to 101 atoms): 244 to 326 s each on 16 vCPUs (AMD EPYC, Intel Xeon).", "optB88-vdW single point on a slab in our DFT code, with a search for lower electronic states, 2 runs (96 to 101 atoms): 159 to 236 s each on 16 vCPUs (Intel Xeon).", "RPBE single point on a slab in our DFT code, with a search for lower electronic states, 2 runs (96 to 101 atoms): 88 to 129 s each on 16 vCPUs (Intel Xeon).", "rev-vdW-DF2 force constants of an adsorbate by finite differences in our DFT code (101 atoms): 1,192 s on 16 vCPUs (Intel Xeon)."]}